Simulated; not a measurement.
{"material": "Au(111) on Ta₂O₅(111) (B-type pentoxide structure)", "family": "metal films on oxides and halides", "design": {"metal": "Au(111)", "substrate": "Ta2O5(111)"}, "interface": "Au(111) on Ta₂O₅(111) (B-type pentoxide structure)", "metal_structure": "fcc", "model": "A clean film on a clean face, at 0 K. It is strained to a common cell with at least six of its atoms to a layer, and never to a smaller one or a multiple of that, even where the two lattices match, so it usually meets the face at many different sites. The work of adhesion is the work to part them, or twice the metal's surface energy if that is less. The contact angle follows from it by the Young–Dupré equation.", "method": "r²SCAN+rVV10 with PAW at 450 eV, in the DFT code. The learned potential PET-MAD searched for the face's reconstruction and the film's placing, and DFT relaxed the lowest that it found, with the ceramic's lower half held and the film's outer layers rigid. There is no dipole correction. Each material's crystal and surface energy, and an insulator's band edges, were calculated once beforehand, and aren't among this design's timed runs.", "check_against_measurements": {"summary": "The work of adhesion was compared with published wetting, mostly read at second hand (Harding 1970, Ogino 1973, Li 1992, Gladkikh 2015, and others). Nearly all is of liquid drops, whose works were divided by 0.78, the median ratio of the liquids' measured tensions to the calculated surface energies. On 46 pairs, changes were 0.73 J/m² off, against 0.84 for predicting none, but changes of substrate alone were no better than predicting none, and Fe, Co and Ni on silica came out about 1 J/m² too low. So the least change is supported only for a change of metal. A single contact angle, fitted to all pairs, does better, at 0.60. Pairs that reacted in the laboratory were left out, though some are allowed here, such as Ti on MgO. The angle was not scored, and the height and the barrier are unchecked. Three pairs that were found later, on Y₂O₃ and BaTiO₃, were missed by 0.4 to 0.6 J/m², and leave those figures nearly as they are. Only 16 of the listed crystals were compared, so the rest are unchecked, as are films of Sb, Bi and compounds.", "properties": {"work of adhesion": {"bar": "missed, with an error in a change of 0.73 J/m² where at most 0.45 was allowed, and 73% of signs right where 80% were needed", "least_change_taken_as_resolved": "0.8 J/m²"}}, "failed": {"a work of adhesion's change between two substrates": "an error in a change of 0.68 J/m², against a bar of 0.45 and 0.60 for predicting no change"}}, "warnings": ["There is no Hubbard U, and no spin unless the metal is a magnet, so electrons that pass to the oxide's cations are poorly described."], "work_of_adhesion_J_per_m2": 0.53, "work_to_part_J_per_m2": 0.53, "work_to_part_before_sides_relax_J_per_m2": 0.65, "work_to_part_by_PET_MAD_J_per_m2": 0.07, "given_back_as_sides_relax_J_per_m2": {"film": 0.02, "ceramic": 0.1}, "contact_angle_degrees": 124, "metal_surface_energy_J_per_m2": 1.22, "ceramic_surface_energy_mean_of_both_faces_J_per_m2": 1.17, "first_layer_above_highest_ceramic_atom_angstrom": 2.21, "first_layer_to_nearest_ceramic_atom": {"Au–O": {"least_angstrom": 2.56, "mean_angstrom": 2.99, "film_atoms": 14, "film_atoms_near_the_least": 5, "near_means_within_angstrom": 0.35}, "Au–Ta": {"least_angstrom": 2.95, "mean_angstrom": 3.72, "film_atoms": 14, "film_atoms_near_the_least": 4, "near_means_within_angstrom": 0.35}}, "in_the_top_angstrom_of_a_cell_of_the_bare_face": "5 O and 2 Ta", "area_angstrom2": 100.1, "film_principal_strains": [0.0396, -0.0549], "angle_as_laid_between_film_shortest_in_plane_bond_and_face_shortest_repeat_degrees": 10.0, "k_mesh": [4, 2, 1], "electron_barrier_with_HSE06_edges_eV": 1.72, "ceramic_HSE06_gap_on_its_mesh_eV": 4.79, "barrier_range_over_the_middle_atoms_eV": 0.4, "barrier_definition": "The bulk's HSE06 conduction edge, lined up on the electrostatic potential at the slab's middle atoms, less the slab's r²SCAN+rVV10 Fermi level. The range is the span of those atoms' line-ups. That span is between single sites of a thin, relaxed slab, and isn't the mean's error. In 173 test designs the innermost atoms alone moved the mean by at most about 0.25 eV.", "bulk_HSE06_and_r2SCAN_edges_seconds_on_16_CPUs": 100, "crystals": ["Ta₂O₅ is indexed in C2/c, with a = 12.782 Å, b = 4.846 Å, c = 5.512 Å, β = 104.2°, as DFT relaxed it. It started from the Crystallography Open Database's entry 1528678, of Nb2O5, which PET-MAD relaxed first."], "structure_relaxed_by_PET_MAD": {"cell_angstrom": [[-0.453, 7.325, 0.0], [-13.669, 0.0, 0.0], [0.0, 0.0, 30.458]], "elements": ["O", "O", "O", "O", "O", "O", "Ta", "Ta", "O", "O", "Ta", "Ta", "O", "O", "O", "O", "Ta", "Ta", "O", "O", "Ta", "Ta", "O", "O", "O", "O", "O", "O", "O", "O", "O", "O", "O", "O", "Ta", "Ta", "O", "O", "Ta", "Ta", "O", "O", "O", "O", "Ta", "Ta", "O", "O", "Ta", "Ta", "O", "O", "O", "O", "O", "O", "O", "O", "O", "O", "O", "O", "Ta", "Ta", "O", "O", "Ta", "Ta", "O", "O", "O", "O", "Ta", "Ta", "O", "O", "Ta", "Ta", "O", "O", "O", "O", "O", "O", "Au", "Au", "Au", "Au", "Au", "Au", "Au", "Au", "Au", "Au", "Au", "Au", "Au", "Au", "Au", "Au", "Au", "Au", "Au", "Au", "Au", "Au", "Au", "Au", "Au", "Au", "Au", "Au", "Au", "Au", "Au", "Au", "Au", "Au", "Au", "Au", "Au", "Au", "Au", "Au", "Au", "Au", "Au", "Au", "Au", "Au", "Au", "Au", "Au", "Au", "Au", "Au", "Au", "Au", "Au", "Au"], "positions_angstrom": [[-4.192, 1.044, 5.5], [-11.027, 1.044, 5.5], [-13.609, 6.979, 5.936], [-6.774, 6.979, 5.936], [-6.248, 2.85, 6.247], [-13.083, 2.85, 6.247], [-4.344, 2.67, 6.421], [-11.179, 2.67, 6.421], [-2.36, 2.781, 6.409], [-9.194, 2.781, 6.409], [-4.764, 6.576, 6.381], [-11.599, 6.576, 6.381], [-4.421, 4.797, 5.952], [-11.256, 4.797, 5.952], [-1.029, 4.953, 7.202], [-7.863, 4.953, 7.202], [-0.874, 3.128, 7.468], [-7.709, 3.128, 7.468], [-2.901, 6.97, 7.013], [-9.735, 6.97, 7.013], [-1.045, 6.835, 7.433], [-7.88, 6.835, 7.433], [-5.647, 6.394, 7.989], [-12.482, 6.394, 7.989], [-4.453, 2.05, 8.139], [-11.288, 2.05, 8.139], [-0.198, 1.28, 8.318], [-7.032, 1.28, 8.318], [-6.246, 3.772, 9.036], [-13.081, 3.772, 9.036], [-1.99, 3.111, 9.109], [-8.824, 3.111, 9.109], [-1.056, 6.126, 9.492], [-7.891, 6.126, 9.492], [-5.827, 5.528, 9.813], [-12.662, 5.528, 9.813], [-3.92, 5.445, 9.83], [-10.754, 5.445, 9.83], [-5.615, 1.891, 9.84], [-12.45, 1.891, 9.84], [-5.28, 0.135, 10.263], [-12.114, 0.135, 10.263], [-2.404, 0.711, 10.404], [-9.238, 0.711, 10.404], [-2.5, 6.286, 10.818], [-9.336, 6.286, 10.818], [-4.228, 2.724, 10.815], [-11.063, 2.725, 10.814], [-2.303, 2.678, 10.839], [-9.139, 2.679, 10.839], [-0.256, 2.055, 11.192], [-7.093, 2.055, 11.188], [-6.15, 5.072, 11.566], [-12.985, 5.068, 11.566], [-1.875, 4.402, 11.642], [-8.712, 4.403, 11.642], [-1.106, 6.909, 12.375], [-7.941, 6.909, 12.373], [-3.68, 6.072, 12.51], [-10.514, 6.082, 12.513], [-2.511, 1.773, 12.682], [-9.349, 1.771, 12.681], [-0.258, 1.37, 13.24], [-7.093, 1.37, 13.233], [-5.25, 1.222, 13.682], [-12.087, 1.225, 13.696], [-0.424, 5.074, 13.205], [-7.261, 5.073, 13.205], [-7.097, 3.245, 13.483], [-0.261, 3.245, 13.495], [-3.747, 3.435, 14.646], [-10.593, 3.452, 14.616], [-3.392, 1.627, 14.29], [-10.224, 1.64, 14.295], [-5.783, 5.44, 14.275], [-12.62, 5.459, 14.27], [-3.793, 5.482, 14.231], [-10.629, 5.498, 14.234], [-1.88, 5.342, 14.447], [-8.714, 5.345, 14.449], [-1.369, 1.237, 14.758], [-8.196, 1.246, 14.752], [-3.936, 7.146, 15.121], [-10.764, 7.162, 15.134], [-6.636, 6.714, 17.687], [-5.956, 11.435, 17.659], [-4.835, 8.832, 17.662], [-9.573, 7.224, 17.719], [-8.452, 4.605, 17.664], [-7.762, 9.329, 17.643], [-12.567, 7.767, 17.683], [-11.414, 5.133, 17.689], [-10.728, 9.836, 17.621], [-15.5, 8.283, 17.649], [-14.37, 5.657, 17.663], [-13.687, 10.382, 17.655], [-17.331, 6.185, 17.739], [-16.651, 10.888, 17.671], [-6.43, 8.347, 20.148], [-5.293, 5.729, 20.155], [-4.606, 10.441, 20.151], [-9.394, 8.871, 20.138], [-8.254, 6.248, 20.152], [-7.568, 10.958, 20.141], [-12.348, 9.395, 20.144], [-11.217, 6.774, 20.154], [-10.525, 11.479, 20.143], [-15.31, 9.912, 20.138], [-14.177, 7.299, 20.137], [-13.038, 4.68, 20.152], [-17.135, 7.831, 20.141], [-15.993, 5.203, 20.149], [-6.224, 9.937, 22.591], [-5.086, 7.321, 22.591], [-3.948, 4.705, 22.591], [-9.186, 10.46, 22.591], [-8.048, 7.844, 22.591], [-6.91, 5.228, 22.591], [-12.147, 10.984, 22.591], [-11.009, 8.368, 22.591], [-9.871, 5.751, 22.591], [-15.109, 11.507, 22.591], [-13.971, 8.891, 22.591], [-12.832, 6.275, 22.591], [-16.932, 9.414, 22.591], [-15.794, 6.798, 22.591], [-6.681, 6.798, 24.958], [-5.996, 11.507, 24.958], [-4.858, 8.891, 24.958], [-9.643, 7.321, 24.958], [-8.505, 4.705, 24.958], [-7.819, 9.414, 24.958], [-12.604, 7.844, 24.958], [-11.466, 5.228, 24.958], [-10.781, 9.937, 24.958], [-15.566, 8.368, 24.958], [-14.428, 5.751, 24.958], [-13.742, 10.461, 24.958], [-17.389, 6.275, 24.958], [-16.704, 10.984, 24.958]]}, "structure_relaxed_by_DFT": {"cell_angstrom": [[-0.453, 7.325, 0.0], [-13.669, 0.0, 0.0], [0.0, 0.0, 30.458]], "elements": ["O", "O", "O", "O", "O", "O", "Ta", "Ta", "O", "O", "Ta", "Ta", "O", "O", "O", "O", "Ta", "Ta", "O", "O", "Ta", "Ta", "O", "O", "O", "O", "O", "O", "O", "O", "O", "O", "O", "O", "Ta", "Ta", "O", "O", "Ta", "Ta", "O", "O", "O", "O", "Ta", "Ta", "O", "O", "Ta", "Ta", "O", "O", "O", "O", "O", "O", "O", "O", "O", "O", "O", "O", "Ta", "Ta", "O", "O", "Ta", "Ta", "O", "O", "O", "O", "Ta", "Ta", "O", "O", "Ta", "Ta", "O", "O", "O", "O", "O", "O", "Au", "Au", "Au", "Au", "Au", "Au", "Au", "Au", "Au", "Au", "Au", "Au", "Au", "Au", "Au", "Au", "Au", "Au", "Au", "Au", "Au", "Au", "Au", "Au", "Au", "Au", "Au", "Au", "Au", "Au", "Au", "Au", "Au", "Au", "Au", "Au", "Au", "Au", "Au", "Au", "Au", "Au", "Au", "Au", "Au", "Au", "Au", "Au", "Au", "Au", "Au", "Au", "Au", "Au", "Au", "Au"], "positions_angstrom": [[-4.192, 1.044, 5.5], [-11.027, 1.044, 5.5], [-13.609, 6.979, 5.936], [-6.774, 6.979, 5.936], [-6.248, 2.85, 6.247], [-13.083, 2.85, 6.247], [-4.344, 2.67, 6.421], [-11.179, 2.67, 6.421], [-2.36, 2.781, 6.409], [-9.194, 2.781, 6.409], [-4.764, 6.576, 6.381], [-11.599, 6.576, 6.381], [-4.421, 4.797, 5.952], [-11.256, 4.797, 5.952], [-1.029, 4.953, 7.202], [-7.863, 4.953, 7.202], [-0.874, 3.128, 7.468], [-7.709, 3.128, 7.468], [-2.901, 6.97, 7.013], [-9.735, 6.97, 7.013], [-1.045, 6.835, 7.433], [-7.88, 6.835, 7.433], [-5.647, 6.394, 7.989], [-12.482, 6.394, 7.989], [-4.453, 2.05, 8.139], [-11.288, 2.05, 8.139], [-0.198, 1.28, 8.318], [-7.032, 1.28, 8.318], [-6.246, 3.772, 9.036], [-13.081, 3.772, 9.036], [-1.99, 3.111, 9.109], [-8.824, 3.111, 9.109], [-1.056, 6.126, 9.492], [-7.891, 6.126, 9.492], [-5.827, 5.528, 9.813], [-12.662, 5.528, 9.813], [-3.92, 5.445, 9.83], [-10.754, 5.445, 9.83], [-5.615, 1.891, 9.84], [-12.45, 1.891, 9.84], [-5.28, 0.135, 10.263], [-12.114, 0.135, 10.263], [-2.404, 0.711, 10.404], [-9.238, 0.711, 10.404], [-2.5, 6.286, 10.816], [-9.335, 6.286, 10.817], [-4.231, 2.724, 10.823], [-11.067, 2.721, 10.825], [-2.306, 2.672, 10.841], [-9.143, 2.671, 10.843], [-0.254, 2.068, 11.179], [-7.092, 2.07, 11.164], [-6.162, 5.067, 11.559], [-12.998, 5.061, 11.557], [-1.886, 4.401, 11.632], [-8.722, 4.402, 11.634], [-1.116, 6.912, 12.342], [-7.948, 6.906, 12.338], [-3.71, 6.101, 12.456], [-10.546, 6.121, 12.451], [-2.454, 1.797, 12.701], [-9.271, 1.8, 12.71], [-0.268, 1.37, 13.229], [-7.103, 1.367, 13.212], [-5.223, 1.22, 13.607], [-12.077, 1.228, 13.657], [-0.445, 5.075, 13.196], [-7.282, 5.071, 13.198], [-7.063, 3.252, 13.491], [-0.24, 3.253, 13.508], [-3.83, 3.477, 14.471], [-10.704, 3.513, 14.363], [-3.437, 1.642, 14.277], [-10.262, 1.67, 14.297], [-5.832, 5.517, 14.262], [-12.674, 5.557, 14.248], [-3.832, 5.483, 14.164], [-10.672, 5.504, 14.16], [-1.919, 5.35, 14.404], [-8.756, 5.35, 14.409], [-1.342, 1.2, 14.748], [-8.137, 1.21, 14.74], [-3.938, 7.151, 15.052], [-10.759, 7.18, 15.059], [-6.613, 6.632, 17.284], [-5.974, 11.36, 17.241], [-4.835, 8.783, 17.249], [-9.524, 7.101, 17.359], [-8.433, 4.493, 17.229], [-7.745, 9.235, 17.217], [-12.582, 7.678, 17.29], [-11.389, 5.026, 17.309], [-10.715, 9.714, 17.155], [-15.466, 8.172, 17.283], [-14.343, 5.545, 17.278], [-13.66, 10.292, 17.226], [-17.303, 6.056, 17.386], [-16.616, 10.776, 17.259], [-6.418, 8.311, 19.674], [-5.285, 5.69, 19.702], [-4.593, 10.407, 19.693], [-9.38, 8.832, 19.669], [-8.231, 6.201, 19.698], [-7.555, 10.91, 19.669], [-12.318, 9.351, 19.678], [-11.201, 6.728, 19.695], [-10.495, 11.43, 19.681], [-15.285, 9.866, 19.676], [-14.156, 7.255, 19.684], [-13.014, 4.626, 19.697], [-17.126, 7.798, 19.676], [-15.966, 5.154, 19.702], [-6.194, 9.972, 22.061], [-5.056, 7.356, 22.061], [-3.918, 4.74, 22.061], [-9.156, 10.495, 22.061], [-8.017, 7.879, 22.061], [-6.879, 5.263, 22.061], [-12.117, 11.019, 22.061], [-10.979, 8.402, 22.061], [-9.841, 5.786, 22.061], [-15.078, 11.542, 22.061], [-13.94, 8.926, 22.061], [-12.802, 6.31, 22.061], [-16.902, 9.449, 22.061], [-15.764, 6.833, 22.061], [-6.651, 6.833, 24.428], [-5.966, 11.542, 24.428], [-4.828, 8.926, 24.428], [-9.612, 7.356, 24.428], [-8.474, 4.74, 24.428], [-7.789, 9.449, 24.428], [-12.574, 7.879, 24.428], [-11.436, 5.263, 24.428], [-10.75, 9.972, 24.428], [-15.535, 8.402, 24.428], [-14.397, 5.786, 24.428], [-13.712, 10.496, 24.428], [-17.359, 6.31, 24.428], [-16.673, 11.019, 24.428]]}, "run_times": ["search of a film's placings with PET-MAD (140 atoms): 109 s on 16 vCPUs (AMD EPYC).", "r²SCAN+rVV10 relaxation of a slab, 5 runs (56 to 140 atoms): 93 to 1,394 s each on 16 vCPUs (AMD EPYC, Intel Xeon).", "r²SCAN+rVV10 levels of a slab (140 atoms): 159 s on 16 vCPUs (AMD EPYC)."]}